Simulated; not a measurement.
{"formula": "Ca2TaN3", "space_group": "Cmce", "property": "relaxed structure and formation energy", "method": {"name": "r²SCAN", "program": "dft", "known_error": "On compounds other than oxides and halides in our tests, it missed measured formation enthalpies by 0.06 eV per atom and volumes by 1.6% on average. Its competing phases and elements may have used any of our builds. Put on one zero, their energies agreed within 0.13 meV per atom in nine of ten, but about one magnetic run in fifty ended in another state."}, "notes": ["The values with spin–orbit coupling rest on a further run, with no atom moved. All the others leave it out.", "The hull is built from a list of measured and predicted phases of these elements, in the same method. Most of those were relaxed by a learned potential and then loosely by DFT, which in a few left the potential's cell as it was.", "In our tests the cohesive energies of 22 transition metals missed by 0.4 eV per atom on average, and a compound carries its elements' errors in proportion.", "A label such as Ca1 counts that element's sites, in the structure's order.", "The formation energy is relative to fcc Ca, bcc Ta and N₂ molecules.", "The relaxed crystal is itself among the listed phases, one from the Materials Project.", "The gap in r²SCAN is typically 20 to 30% too narrow, by our tests."], "caution": "Some of these results are doubtful; see the notes after them.", "structure": {"cell": {"a": 5.803, "b": 11.084, "c": 11.65}, "sites": [["Ca", "8f", 0, 0.0371, 0.1463], ["Ca", "8f", 0, 0.1274, 0.5794], ["Ta", "8f", 0, 0.2522, 0.3414], ["N", "8e", 0.25, 0.3197, 0.25], ["N", "8f", 0, 0.0793, 0.363], ["N", "8f", 0, 0.1578, 0.9794]], "relaxed_in": "r²SCAN", "before_relaxation": {"source": "a guess, made by putting other elements into a known structure and scaling its cell", "space_group": "Cmce", "cell": {"a": 5.551, "b": 10.959, "c": 12.263}, "sites": [["Ca", "8f", 0, 0.0561, 0.1452], ["Ca", "8f", 0, 0.1413, 0.5783], ["Ta", "8f", 0, 0.2438, 0.3322], ["N", "8e", 0.25, 0.2746, 0.25], ["N", "8f", 0, 0.0953, 0.3662], ["N", "8f", 0, 0.1671, 0.9423]]}}, "values": {"formation_energy_eV_per_atom": -1.371, "energy_above_hull_meV_per_atom": 108, "cohesive_energy_eV_per_atom": 5.79, "band_gap_eV": 2.41, "gap_is_direct": true, "least_direct_gap_eV": 2.41, "density_g_per_cm3": 5.37, "volume_Å3_per_atom": 15.61, "magnetic_order": "none", "formation_energy_with_spin_orbit_eV_per_atom": -1.371, "band_gap_with_spin_orbit_eV": 2.41, "least_direct_gap_with_spin_orbit_eV": 2.41, "dimensions_of_bonding": 3, "is_polar": false, "nearest_neighbours_Å": {"Ta–N": 1.89, "Ca–N": 2.36}, "neighbours": {"Ca1": "7 N (3 at 2.36 to 2.61 and 4 at 2.94 to 3.06 Å) [2 more N at 3.66 Å]", "Ca2": "7 N (5 at 2.39 to 2.65 and 2 at 3.00 Å) [distorted CaN₇ pentagonal bipyramid]", "Ta": "4 N (1 at 1.89, 1 at 1.93 and 2 at 1.95 Å), 6 Ca at 3.10 to 3.33 Å and 2 Ta at 3.60 Å [TaN₄ tetrahedron, angles 96 to 117°]", "N1": "2 Ta at 1.95 Å (135° apart) and 4 Ca (2 at 2.53 and 2 at 3.06 Å)", "N2": "1 Ta at 1.93 Å and 5 Ca (3 at 2.39 to 2.58 and 2 at 2.94 Å)", "N3": "1 Ta at 1.89 Å and 5 Ca (3 at 2.36 to 2.65 and 2 at 3.00 Å)"}, "shortest_distances_of_other_pairs_Å": {"Ca–Ca": 3.38}, "lowest_mixture_of_other_formulas": [{"formula": "Ca5TaN5", "space_group": "Pbcm", "share_of_atoms": 0.611, "formation_energy_eV_per_atom": -1.311, "structure_is_by_analogy": true}, {"formula": "CaTa2N4", "space_group": "Cmcm", "share_of_atoms": 0.389, "formation_energy_eV_per_atom": -1.394, "structure_is_from": "OQMD"}], "energy_above_that_mixture_meV_per_atom": -28}, "notes_on_the_results": {"notes": ["DFT reaches this structure both by itself and after a learned potential has taken the relaxation's first steps. No distortion of lower symmetry was looked for, except any that an order of spins or orbitals brings, so the crystal may be unstable against one.", "The crystal's relaxation moved far from the starting structure.", "Through its 7 N, Ca1 shares faces with 5 Ca and 1 Ta, edges with 3 Ca, and corners with 5 Ca and 6 Ta. Through its 7 N, Ca2 shares faces with 3 Ca, edges with 5 Ca and 4 Ta, and corners with 7 Ca and 1 Ta. Through its 4 N, Ta shares a face with 1 Ca, edges with 4 Ca, and corners with 7 Ca and 2 Ta (Ta–N–Ta 135°).", "The crystal lies 108 meV per atom above another structure of this formula, one built by analogy with a form of Mg₂TaN₃, in space group Cmc2_1. That structure has a formation energy of −1.480 eV per atom and 16.2 Å³ per atom, and is listed with 12 atoms in its primitive cell. On its own mesh of k-points, that structure's gap is 3.4 eV in r²SCAN.", "No moments survive from a start with parallel spins.", "The band gap is direct, at Γ."]}, "run_times": {"relaxation_and_ground_state": ["The learned potential PET-MAD, first guess at the structure, which DFT may not use (24 atoms): 18 s on 4 vCPUs (AMD EPYC).", "r²SCAN single point, 3 runs (24 atoms): from 13 s (16 k-points) to 32 s (24 k-points, spin-polarised) on 4 vCPUs (AMD EPYC), summing to 71 s.", "r²SCAN single point (24 atoms, 120 k-points): 10 s on 16 vCPUs (AMD EPYC).", "r²SCAN relaxation (24 atoms, 24 k-points, 6 steps): 11 s on 16 vCPUs (AMD EPYC).", "r²SCAN relaxation (24 atoms, 16 k-points, 7 steps): 31 s on 4 vCPUs (AMD EPYC).", "r²SCAN single point with band energies (24 atoms, 24 k-points, bands at 50 k-points): 10 s on 16 vCPUs (AMD EPYC).", "r²SCAN single point with band energies (24 atoms, 24 k-points, bands at 10 k-points): 20 s on 4 vCPUs (AMD EPYC).", "r²SCAN+SOC single point with band energies (24 atoms, 16 k-points, bands at 11 k-points): 16 s on 16 vCPUs (AMD EPYC).", "Together these used 22 vCPU-minutes."]}}